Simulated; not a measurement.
{"formula": "RbHSeO4", "space_group": "P1", "property": "dielectric response", "method": {"name": "r²SCAN perturbation theory, at 0 K", "program": "dft"}, "notes": ["Any group that turns in the real crystal, and would add to the static permittivity, is held here in one orientation.", "The indices and the reflectance, at normal incidence, hold well below the gap and above the vibrations, and the polarisability is by Clausius and Mossotti's relation. A single permittivity is a mean over directions, and the single index and the reflectance follow from the mean electronic permittivity. The principal indices are listed lowest first, and the birefringence is their spread.", "Tensors have x along a and y in the plane of a and b, and a Born tensor is that of the atom at its site's listed position, with a row for each direction of the field. An element's sites are numbered in the structure's order.", "The listed frequencies are harmonic, at Γ and transverse, with each degenerate set given once. Stability away from Γ wasn't calculated.", "The static permittivity is for a cell that keeps its shape, so it leaves out any part from a piezoelectric strain.", "The remaining notes are on the crystal's structure and ground state.", "The gap in r²SCAN is typically 20 to 30% too narrow, by our tests."], "caution": "Some of these results are doubtful; see the notes after them.", "values": {"static_permittivity": 5.91, "electronic_permittivity": 2.37, "ionic_permittivity": 3.54, "refractive_index": 1.54, "principal_refractive_indices": [1.514, 1.53, 1.573], "birefringence": 0.059, "reflectance_below_the_gap": 0.045, "electronic_polarisability_Å3_per_formula_unit": 8.42, "static_permittivity_tensor": [[8.41, -0.01, 0.77], [-0.01, 4.56, 0], [0.77, 0, 4.77]], "electronic_permittivity_tensor": [[2.47, 0.01, -0.01], [0.01, 2.29, 0], [-0.01, 0, 2.34]], "born_charges_e": [{"site": "Rb1", "mean": 1.25, "tensor": [[1.13, -0.01, 0.02], [0.02, 1.27, -0.02], [0, 0.02, 1.34]]}, {"site": "Rb2", "mean": 1.25, "tensor": [[1.12, 0.01, 0.02], [-0.02, 1.27, 0.02], [0.01, -0.01, 1.35]]}, {"site": "Rb3", "mean": 1.25, "tensor": [[1.14, 0.01, -0.06], [0, 1.29, 0], [-0.07, 0, 1.31]]}, {"site": "H1", "mean": 0.88, "tensor": [[2.03, 0.09, 0.87], [0.03, 0.21, -0.04], [0.24, -0.02, 0.39]]}, {"site": "H2", "mean": 0.83, "tensor": [[1.85, -0.05, -0.82], [-0.02, 0.25, -0.04], [-0.21, -0.03, 0.39]]}, {"site": "H3", "mean": 0.83, "tensor": [[1.84, 0.05, -0.81], [0.02, 0.25, 0.03], [-0.21, 0.03, 0.39]]}, {"site": "Se1", "mean": 3.12, "tensor": [[3.46, 0.03, 0.28], [0.05, 2.93, -0.02], [-0.04, 0.07, 2.95]]}, {"site": "Se2", "mean": 3.14, "tensor": [[3.41, 0.04, -0.3], [0.03, 2.96, -0.05], [0.01, -0.03, 3.04]]}, {"site": "Se3", "mean": 3.11, "tensor": [[3.46, -0.02, 0.28], [-0.05, 2.92, 0.03], [-0.03, -0.07, 2.96]]}, {"site": "O1", "mean": -1.22, "tensor": [[-1.06, -0.09, 0.22], [-0.11, -1.18, 0.3], [0.22, 0.32, -1.42]]}, {"site": "O2", "mean": -1.42, "tensor": [[-2.04, -0.49, 0.02], [-0.36, -1.19, -0.1], [-0.08, -0.12, -1.01]]}, {"site": "O3", "mean": -1.41, "tensor": [[-2.04, 0.48, 0.02], [0.35, -1.19, 0.1], [-0.08, 0.12, -1.01]]}, {"site": "O4", "mean": -1.22, "tensor": [[-1.05, 0.08, 0.22], [0.11, -1.19, -0.31], [0.22, -0.33, -1.41]]}, {"site": "O5", "mean": -1.41, "tensor": [[-2.31, 0.43, -0.15], [0.37, -1.04, -0.11], [0.09, -0.11, -0.88]]}, {"site": "O6", "mean": -1.19, "tensor": [[-1.13, -0.1, 0.22], [-0.15, -1.06, 0.33], [0.3, 0.24, -1.38]]}, {"site": "O7", "mean": -1.37, "tensor": [[-2.19, 0.46, 0.08], [0.38, -1.02, 0.16], [-0.15, 0.13, -0.9]]}, {"site": "O8", "mean": -1.21, "tensor": [[-1.11, -0.13, -0.19], [-0.15, -1.15, -0.27], [-0.26, -0.28, -1.38]]}, {"site": "O9", "mean": -1.21, "tensor": [[-1.04, 0.05, -0.18], [0.06, -1.13, 0.31], [-0.19, 0.3, -1.45]]}, {"site": "O10", "mean": -1.37, "tensor": [[-2.2, -0.46, 0.08], [-0.38, -1.01, -0.15], [-0.15, -0.13, -0.9]]}, {"site": "O11", "mean": -1.19, "tensor": [[-1.13, 0.1, 0.22], [0.15, -1.06, -0.33], [0.29, -0.24, -1.37]]}, {"site": "O12", "mean": -1.43, "tensor": [[-2.14, -0.49, -0.03], [-0.34, -1.14, 0.15], [0.06, 0.13, -1.01]]}], "infrared_active_frequencies_cm-1": [36, 46, 46, 49, 52, 53, 61, 67, 75, 85, 86, 93, 98, 99, 101, 102, 109, 114, 132, 134, 139, 159, 163, 166, 297, 306, 308, 331, 333, 338, 365, 367, 368, 385, 390, 391, 408, 411, 420, 706, 709, 715, 822, 829, 829, 878, 883, 905, 914, 920, 927, 937, 957, 963, 1251, 1266, 1270, 2570, 2728, 2738], "permittivity_that_each_adds": [0.1, 0.05, 0.41, 0.11, 0.28, 0.05, 0.11, 0.01, 0.12, 0.0, 0.18, 0.32, 0.01, 0.09, 0.02, 0.3, 0.01, 0.03, 0.02, 0.02, 0.05, 0.1, 0.15, 0.05, 0.0, 0.03, 0.0, 0.0, 0.09, 0.15, 0.11, 0.01, 0.02, 0.04, 0.02, 0.03, 0.02, 0.02, 0.03, 0.03, 0.01, 0.02, 0.03, 0.02, 0.02, 0.0, 0.01, 0.04, 0.0, 0.02, 0.02, 0.04, 0.0, 0.01, 0.01, 0.0, 0.0, 0.03, 0.04, 0.02], "other_optical_frequencies_cm-1": [], "highest_polar_longitudinal_frequency_cm-1": 2841}, "structure": {"cell": {"a": 4.617, "b": 7.559, "c": 10.604, "alpha": 69.17, "beta": 78, "gamma": 89.4}, "sites": [["Rb", "1a", 0, 0, 0], ["Rb", "1a", 0.1477, 0.3322, 0.3402], ["Rb", "1a", 0.5763, 0.761, 0.6707], ["H", "1a", 0.1231, 0.3748, 0.6787], ["H", "1a", 0.4371, 0.3845, 0.9862], ["H", "1a", 0.7098, 0.7003, 0.356], ["Se", "1a", 0.2726, 0.8432, 0.3348], ["Se", "1a", 0.5848, 0.2514, 0.6674], ["Se", "1a", 0.8719, 0.507, 0.0056], ["O", "1a", 0.038, 0.6936, 0.8786], ["O", "1a", 0.0446, 0.7368, 0.2797], ["O", "1a", 0.1022, 0.3446, 0.0611], ["O", "1a", 0.1042, 0.9061, 0.461], ["O", "1a", 0.288, 0.3599, 0.7325], ["O", "1a", 0.4807, 0.0121, 0.2083], ["O", "1a", 0.4957, 0.6669, 0.4095], ["O", "1a", 0.5061, 0.1931, 0.5445], ["O", "1a", 0.6279, 0.069, 0.7991], ["O", "1a", 0.6509, 0.4052, 0.9317], ["O", "1a", 0.6622, 0.5526, 0.1316], ["O", "1a", 0.8641, 0.4133, 0.6079]], "relaxed_in": "r²SCAN", "starting_structure": "a measured one from the Crystallography Open Database"}, "ground_state": {"method": "r²SCAN", "program": "dft", "energy_above_hull_meV_per_atom": 0, "magnetic_order": "none"}, "notes_on_the_results": {"notes": ["Of the 3.54 that the ions add to the mean permittivity, 0.41 comes from the vibration at 46 cm⁻¹ (kinetic energy 37% O, 35% Rb and 29% Se), 0.32 from that at 93 cm⁻¹ (53% Rb, 24% O and 23% Se) and 0.30 from that at 102 cm⁻¹ (45% Rb, 37% O and 18% Se). The lowest vibration that adds 0.1 or more is at 36 cm⁻¹ (43% Rb, 32% Se and 25% O), and adds 0.10. The polar vibrations' mean frequency, weighted by what each adds and taken over inverse squares, is 74 cm⁻¹.", "The lowest optical vibration's kinetic energy is 43% Rb, 32% Se and 25% O, and the highest one's 93% H.", "A proton lies in a short hydrogen bond, which harmonic vibrations describe poorly."], "on_the_method": {"known_error": "In our tests against measurements, in r²SCAN, electronic permittivities of main-group and closed-shell compounds were typically 4% too high (65 crystals), and static ones under 20 were 4% off (85, mostly measured at room temperature), but no tested crystal was molecular or hydrogen-bonded."}}, "run_times": {"this_property": ["r²SCAN DFPT Γ-point phonons, permittivity and Born charges with their ground state (21 atoms, 30 k-points, further k-points of its own for the field's response): 75 s on 16 vCPUs (Intel Xeon)."]}}